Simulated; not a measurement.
{"formula": "Ba(SCN)Cl", "space_group": "P2_1/m", "property": "infrared spectrum", "method": {"name": "r²SCAN, from the harmonic vibrations at Γ and the Born charges", "program": "dft", "known_error": "In our tests of r²SCAN on 200 measured infrared and Raman lines of 41 crystals, half of the frequencies were within 1.6% and nine in ten within 7%, soft ones worst, but no intensity was compared with a measurement."}, "notes": ["By symmetry, the optical modes are 10Ag + 5Bg, seen in Raman spectra alone; and 4Au + 8Bu, seen in infrared spectra alone.", "Only a few kinds of bond are examined in naming a mode's motion, so it may also stretch others.", "The lines are at their harmonic, transverse frequencies. Stability away from Γ wasn't calculated. Intensities are areas, averaged over directions and for a mole of the formula as it's written. A relative one has the largest as 100, and is null where symmetry forbids the line. Brackets give the direction of the field that is absorbed. Only the main shares of the kinetic energy are given.", "The remaining notes are on the crystal's structure and ground state.", "The gap in r²SCAN is typically 20 to 30% too narrow, by our tests."], "structure": {"cell": {"a": 5.885, "b": 4.647, "c": 8.723, "beta": 99.24}, "sites": [["Ba", "2e", 0.2101, 0.25, 0.3007], ["C", "2e", 0.3965, 0.25, 0.8461], ["N", "2e", 0.5806, 0.25, 0.8102], ["S", "2e", 0.1413, 0.25, 0.8959], ["Cl", "2e", 0.7472, 0.25, 0.4494]], "relaxed_in": "r²SCAN", "starting_structure": "a measured one from the Crystallography Open Database"}, "values": {"infrared_active_lines": 12, "strongest_line_cm-1": 2113, "its_intensity_km_per_mol": 1328, "total_intensity_km_per_mol": 1784, "highest_polar_longitudinal_frequency_cm-1": 2147, "lines": [{"frequency_cm-1": 61, "symmetry": "Ag", "relative_intensity": null, "raman_active": true, "kinetic_energy": "Ba 81%"}, {"frequency_cm-1": 62, "symmetry": "Bg", "relative_intensity": null, "raman_active": true, "kinetic_energy": "Ba 84%"}, {"frequency_cm-1": 88, "symmetry": "Ag", "relative_intensity": null, "raman_active": true, "kinetic_energy": "Ba 76%"}, {"frequency_cm-1": 99, "symmetry": "Bu (⊥ b)", "relative_intensity": 3, "raman_active": false, "kinetic_energy": "S 30%, N 26%, Ba 19%", "motion": "shifts SCN groups"}, {"frequency_cm-1": 109, "symmetry": "Au (∥ b)", "relative_intensity": 0, "raman_active": false, "kinetic_energy": "S 74%", "motion": "shifts SCN groups"}, {"frequency_cm-1": 114, "symmetry": "Bu (⊥ b)", "relative_intensity": 6, "raman_active": false, "kinetic_energy": "S 35%, Ba 30%", "motion": "shifts SCN groups"}, {"frequency_cm-1": 116, "symmetry": "Bg", "relative_intensity": null, "raman_active": true, "kinetic_energy": "S 86%"}, {"frequency_cm-1": 119, "symmetry": "Ag", "relative_intensity": null, "raman_active": true, "kinetic_energy": "S 82%"}, {"frequency_cm-1": 126, "symmetry": "Ag", "relative_intensity": null, "raman_active": true, "kinetic_energy": "S 37%, N 25%", "motion": "shifts SCN groups"}, {"frequency_cm-1": 129, "symmetry": "Bu (⊥ b)", "relative_intensity": 8, "raman_active": false, "kinetic_energy": "Cl 68%, Ba 24%"}, {"frequency_cm-1": 129, "symmetry": "Au (∥ b)", "relative_intensity": 6, "raman_active": false, "kinetic_energy": "Cl 75%, Ba 24%"}, {"frequency_cm-1": 141, "symmetry": "Bg", "relative_intensity": null, "raman_active": true, "kinetic_energy": "Cl 88%"}, {"frequency_cm-1": 144, "symmetry": "Ag", "relative_intensity": null, "raman_active": true, "kinetic_energy": "Cl 48%, N 22%"}, {"frequency_cm-1": 146, "symmetry": "Ag", "relative_intensity": null, "raman_active": true, "kinetic_energy": "Cl 59%, Ba 16%"}, {"frequency_cm-1": 149, "symmetry": "Bu (⊥ b)", "relative_intensity": 3, "raman_active": false, "kinetic_energy": "S 49%, N 25%, Cl 21%", "motion": "turns SCN groups"}, {"frequency_cm-1": 171, "symmetry": "Ag", "relative_intensity": null, "raman_active": true, "kinetic_energy": "Cl 70%, N 19%"}, {"frequency_cm-1": 178, "symmetry": "Bg", "relative_intensity": null, "raman_active": true, "kinetic_energy": "N 64%, C 21%"}, {"frequency_cm-1": 179, "symmetry": "Au (∥ b)", "relative_intensity": 4, "raman_active": false, "kinetic_energy": "N 70%, C 18%", "motion": "turns SCN groups"}, {"frequency_cm-1": 180, "symmetry": "Bu (⊥ b)", "relative_intensity": 1, "raman_active": false, "kinetic_energy": "Cl 61%, N 26%"}, {"frequency_cm-1": 480, "symmetry": "Bu (⊥ b)", "relative_intensity": 0, "raman_active": false, "kinetic_energy": "C 73%, N 21%", "motion": "bends SCN groups"}, {"frequency_cm-1": 487, "symmetry": "Au (∥ b)", "relative_intensity": 0, "raman_active": false, "kinetic_energy": "C 71%, N 24%", "motion": "bends SCN groups"}, {"frequency_cm-1": 488, "symmetry": "Ag", "relative_intensity": null, "raman_active": true, "kinetic_energy": "C 72%, N 22%", "motion": "bends SCN groups"}, {"frequency_cm-1": 500, "symmetry": "Bg", "relative_intensity": null, "raman_active": true, "kinetic_energy": "C 72%, N 23%", "motion": "bends SCN groups"}, {"frequency_cm-1": 800, "symmetry": "Bu (⊥ b)", "relative_intensity": 0, "raman_active": false, "kinetic_energy": "S 42%, N 39%, C 19%", "motion": "stretches C–S"}, {"frequency_cm-1": 801, "symmetry": "Ag", "relative_intensity": null, "raman_active": true, "kinetic_energy": "S 43%, N 38%, C 19%", "motion": "stretches C–S"}, {"frequency_cm-1": 2107, "symmetry": "Ag", "relative_intensity": null, "raman_active": true, "kinetic_energy": "C 61%, N 39%", "motion": "stretches C–N"}, {"frequency_cm-1": 2113, "symmetry": "Bu (⊥ b)", "relative_intensity": 100, "raman_active": false, "kinetic_energy": "C 61%, N 38%", "motion": "stretches C–N"}]}, "ground_state": {"method": "r²SCAN", "program": "dft", "energy_above_hull_meV_per_atom": 80, "magnetic_order": "none"}, "notes_on_the_results": {"notes": ["The Born charges, as means over directions and each element's atoms, are 2.73 for Ba, 0.90 for C, −1.45 for N, −0.89 for S and −1.28 for Cl. A line's dipole needn't follow from the mean Born charges, since their principal values run from −0.20 to 3.01 for C, from −2.85 to −0.58 for N and from −1.68 to −0.41 for S."]}, "run_times": {"this_property": ["r²SCAN DFPT Γ-point phonons, permittivity and Born charges with their ground state (10 atoms, 36 k-points, further k-points of its own for the field's response): 21 s on 16 vCPUs (Intel Xeon)."]}}